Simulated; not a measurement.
{"formula": "Cs4Au3As", "space_group": "Pmm2", "property": "band gap", "method": {"name": "HSE06, without phonons or spin–orbit coupling, but for the values that name the coupling", "program": "dft", "known_error": "In our tests on 27 semiconductors to which it gave under 1 eV, HSE06 missed the measured gap by 0.2 eV on average."}, "notes": ["The change that spin–orbit coupling makes to the gap is from HSE06 made self-consistent with it.", "Coordinates of k are in the reciprocal axes of the conventional cell."], "caution": "Some of these results are doubtful; see the notes after them.", "structure": {"cell": {"a": 4.736, "b": 5.429, "c": 12.596}, "sites": [["Cs", "1a", 0, 0, 0], ["Cs", "1b", 0, 0.5, 0.497], ["Cs", "1c", 0.5, 0, 0.7079], ["Cs", "1d", 0.5, 0.5, 0.2055], ["Au", "1a", 0, 0, 0.2916], ["Au", "1b", 0, 0.5, 0.8242], ["Au", "1c", 0.5, 0, 0.4162], ["As", "1d", 0.5, 0.5, 0.8894]], "relaxed_in": "r²SCAN", "starting_structure": "a calculated one from the Alexandria database"}, "values": {"band_gap_eV": 0.22, "gap_type": "indirect", "valence_top_at": "zone-boundary point k = (0.5, 0.5, 0.5)", "conduction_bottom_at": "zone-boundary point k = (0, 0.5, 0)", "least_direct_gap_eV": 0.32, "least_direct_gap_at": "zone-boundary point k = (0, 0.5, 0)", "band_gap_with_spin_orbit_eV": 0.18, "least_direct_gap_with_spin_orbit_eV": 0.39}, "ground_state": {"method": "r²SCAN", "program": "dft", "energy_above_hull_meV_per_atom": 58, "band_gap_eV": 0.0, "band_gap_with_spin_orbit_eV": 0.0, "magnetic_order": "none"}, "notes_on_the_results": {"notes": ["In so narrow a gap the coupling may have inverted the bands, which this calculation doesn't check.", "The remaining notes are on the crystal's structure and ground state.", "The ground state's bands, in r²SCAN, touch or overlap only slightly, and that functional can close a real gap.", "Spin–orbit coupling takes the ground state's density of states at the Fermi level from 0.11 to 0.19 per eV per atom."]}, "run_times": {"this_property": ["HSE06 single point (8 atoms, 64 k-points): 40 s on 16 vCPUs (Intel Xeon).", "HSE06 single point with band energies, 9 runs (8 atoms): from 8 s (18 k-points, bands at 6 k-points) to 62 s (64 k-points, bands at 4 k-points) on 16 vCPUs, summing to 4.9 min.", "HSE06+SOC single point with band energies, 6 runs (8 atoms, 30 k-points): from 1.9 min (bands at 3 k-points) to 3.8 min (bands at 8 k-points) on 32 vCPUs (Intel Xeon), summing to 18 min.", "Together these used 11 vCPU-hours."]}}